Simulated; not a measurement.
{"formula": "TlPb2BrF4", "space_group": "P4/mmm", "property": "refractive index and optical absorption", "method": {"name": "r²SCAN with spin–orbit coupling, by independent particles, with the shift that would give HSE06's gap without the coupling, and without excitons, local fields or phonons", "program": "dft", "known_error": "In our tests it missed 15 measured gaps of compounds of Tl, Pb or Bi by 0.4 eV on average, mostly too low, and eight refractive indices were 4% too high."}, "notes": ["Each transition is smeared by 0.1 eV, which limits how well an onset is placed.", "In our tests on five halides of Tl or Pb, HSE06's gap with the coupling was 0.4 to 1.0 eV narrower than the measured one.", "The remaining notes are on the crystal's structure and ground state.", "Without spin–orbit coupling, the gap in r²SCAN of a halide of Tl or Pb is typically about 10% too narrow.", "With spin–orbit coupling a gap in r²SCAN is usually too narrow, so it needn't be nearer the real one than the gap without."], "values": {"refractive_index_at_long_wavelengths": 2.0, "electronic_permittivity": 4.01, "refractive_index_at_589_nm": 2.08, "refractive_index_at_589_nm_by_polarisation": {"across c": 2.1, "along c": 2.03}, "birefringence_at_long_wavelengths": 0.063, "birefringence_at_589_nm": 0.076, "abbe_number": 18, "onset_of_direct_absorption_at_1_per_μm_eV": 3.67, "onset_above_band_gap_eV": 0.18, "onset_of_direct_absorption_at_10_per_μm_eV": 4.41, "direct_absorption_at_589_nm_per_μm": 0, "efficiency_of_an_ideal_solar_cell_0.5_μm_thick_by_direct_absorption_percent": 0.6}, "structure": {"cell": {"a": 4.095, "c": 10.276}, "sites": [["Tl", "1a", 0, 0, 0], ["Pb", "2h", 0.5, 0.5, 0.3048], ["Br", "1b", 0, 0, 0.5], ["F", "4i", 0, 0.5, 0.1906]], "relaxed_in": "r²SCAN", "starting_structure": "a calculated one from the Alexandria database"}, "ground_state": {"method": "r²SCAN", "program": "dft", "energy_above_hull_meV_per_atom": 48, "magnetic_order": "none"}, "notes_on_the_results": {"notes": ["Every transition is moved up by 0.53 eV, which without the coupling would make the least direct gap 3.88 eV, as in HSE06. The coupling narrows r²SCAN's least direct gap by 0.29 eV, to 3.06 eV, which the shift makes 3.59 eV. It narrows r²SCAN's band gap by 0.32 eV, and the same change turns the 3.81 eV in HSE06 into 3.49 eV.", "Some polarisation reaches 1 per μm at 3.59 eV, and at 3.84 eV all of them do, a spread of 0.25 eV. By axis, it is first reached at 3.84 eV across c and 3.59 eV along c.", "Up to 11 eV, the mean ε₂, smoothed by 0.1 eV, has peaks of 5.3 at 5.7 eV, 5.1 at 7.6 eV and 3.2 at 9.4 eV.", "Without the coupling, by the same functional and shift, absorption would reach 1 per μm at 3.98 eV, which is 0.17 eV above its band gap of 3.81 eV; the spread between polarisations would be 0.44 eV; the index at 589 nm would be 2.03; the Abbe number would be 21.4; a film's efficiency would be 0.1%."]}, "run_times": {"this_property": ["r²SCAN single point, 2 runs (8 atoms): 6 s (64 k-points) and 9 s (256 k-points) on 4 vCPUs (Intel Xeon).", "HSE06 single point with band energies (8 atoms, 36 k-points, bands at 5 k-points): 6 s on 16 vCPUs (Intel Xeon).", "r²SCAN+SOC single point with band energies (8 atoms, 64 k-points, with a search for the band edges over many further k-points): 10 s on 16 vCPUs (Intel Xeon).", "r²SCAN+SOC single point with independent-particle optics (8 atoms, 147 k-points, 18,375-point k-mesh for the optics, 144 bands): 11 min on 16 vCPUs (Intel Xeon).", "r²SCAN single point with independent-particle optics (8 atoms, 147 k-points, 18,375-point k-mesh for the optics, 72 bands): 67 s on 16 vCPUs (Intel Xeon).", "r²SCAN single point with independent-particle optics (8 atoms, 100 k-points, 50-point k-mesh for the optics, 72 bands, k·p interpolation between the k-points): 26 s on 4 vCPUs (Intel Xeon).", "Together these used 3.4 vCPU-hours."]}}